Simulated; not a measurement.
{"formula": "YSbO4", "space_group": "C2/c", "property": "electric field gradients and quadrupole couplings", "method": {"name": "r²SCAN", "program": "dft", "known_error": "In our tests on 74 crystals, 83 quadrupole couplings of various elements lay typically 10% from the measured ones, and within 25% four times in five, though small ones can be far off."}, "notes": ["The gradients are for atoms at rest. Vzz is the tensor's principal value of largest size. A coupling is the size of eQVzz/h, for the isotope's tabulated quadrupole moment Q (Stone, IAEA, INDC(NDS)-0833, 2021). A site's number counts its element's sites in the structure's order.", "Spin–orbit coupling is left out, which can move the gradients at and beside Sb. In our tests it moved some heavy elements' by next to nothing, and Bi's in Bi₂Se₃ by over half.", "The remaining notes are on the crystal's structure and ground state.", "The gap in r²SCAN is typically 20 to 30% too narrow, by our tests."], "caution": "Some of these results are doubtful; see the notes after them.", "structure": {"cell": {"a": 6.941, "b": 10.93, "c": 5.039, "beta": 128.88}, "sites": [["Y", "4e", 0, 0.1414, 0.25], ["Sb", "4e", 0, 0.593, 0.25], ["O", "8f", 0.1591, 0.2901, 0.6628], ["O", "8f", 0.2316, 0.4682, 0.2291]], "relaxed_in": "r²SCAN", "starting_structure": "a calculated one from the Open Quantum Materials Database"}, "values": {"sites": {"Y": {"Vzz_1e21_V_per_m2": -7.75, "asymmetry": 0.06}, "Sb": {"Vzz_1e21_V_per_m2": -8.9, "asymmetry": 0.6, "Vzz_axis": "at 47° to its shortest bond (to O)", "isotope": "121Sb", "quadrupole_coupling_size_MHz": 117, "highest_NQR_line_MHz": 33.0}, "O1": {"Vzz_1e21_V_per_m2": 10.5, "asymmetry": 0.22, "isotope": "17O", "quadrupole_coupling_size_MHz": 6.51, "highest_NQR_line_MHz": 1.93}, "O2": {"Vzz_1e21_V_per_m2": -7.95, "asymmetry": 0.84, "isotope": "17O", "quadrupole_coupling_size_MHz": 4.92, "highest_NQR_line_MHz": 1.34}}}, "ground_state": {"method": "r²SCAN", "program": "dft", "energy_above_hull_meV_per_atom": 41, "magnetic_order": "none"}, "notes_on_the_results": {"notes": ["By Löwdin's projections, Sb's p orbital along the axis of Vzz holds 0.60 electrons, and the two across it 0.58 each on average. These counts move charge from anions to cations, so they compare only between sites with like neighbours, and to about 0.03 electron. In our tests an imbalance of under 0.2 electron followed the gradient poorly.", "Where the asymmetry is near 1, Vzz's sign and axis say little.", "The remaining notes are on the crystal's structure and ground state.", "The crystal lies 41 meV per atom above another structure of this formula, one from the Materials Project in space group P-1."]}, "run_times": {"this_property": ["r²SCAN single point with electric field gradients (12 atoms, 288 k-points): 13 s on 4 vCPUs (AMD EPYC).", "r²SCAN single point (12 atoms, 288 k-points): 19 s on 4 vCPUs (AMD EPYC).", "Together these used 2.1 vCPU-minutes."]}}